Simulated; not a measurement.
{"formula": "Ag2ZnIn2S5", "space_group": "Cm", "property": "point defect", "of": {"defect": "Zn on Ag's site", "site": ["Ag", "2a", 0, 0, 0]}, "method": {"name": "r²SCAN supercell at one k-point, searched from several starting structures in PBEsol, corrected for its size, and set against HSE06's band edges", "program": "VASP 6.6.1, with our DFT code for the band edges and the permittivity, and pydefect 0.10.1 for the correction", "known_error": "This sort of defect wasn't checked systematically, but donors' levels deeper than 0.1 eV were 0.4 eV from measured ones on average, and anion vacancies' 0.6 eV; formation energies were 0.5 eV off for Schottky and Frenkel pairs, nearly all in halides, and a like calculation of neutral oxygen vacancies was 0.8 eV off."}, "notes": ["Charges from +1 to −1 were calculated, in a supercell of 50 atoms whose images lie 9.9 Å apart. There, at one mean-value k-point, away from Γ, VASP relaxed eleven defect structures with PBEsol, and then, with r²SCAN, the best at each charge that the defect held. A relaxation stops, often at its first step in the second functional, once it is predicted to gain under 4 meV more in the first or 8 meV in the second, and that gain is counted. One that runs out of steps may have up to 50 meV left. The size correction (after Kumagai and Oba) uses a static permittivity of 9.2 to 10.2 by axis. Of two sites it is on the one that is lowest at a charge of +1, by 0.21 eV in PBEsol. Its other charges were started only there, and on another site its levels may differ.", "Only the nearest neighbours are listed, so longer bonds may be left out.", "The remaining notes are on the crystal's structure and ground state.", "r²SCAN puts Cu's and Ag's filled d levels too high, so such a compound's gap is typically 0.6 to 1.1 eV too narrow, and can close."], "caution": "Some of these results are doubtful; see the notes after them.", "values": {"stable_charges": null, "transition_levels": null, "formation_energy_with_fermi_level_at_valence_band_top_eV": null, "formation_energy_with_fermi_level_in_mid_gap_eV": null}, "structure": {"cell": {"a": 20.972, "b": 3.984, "c": 5.849, "beta": 106.12}, "sites": [["Ag", "2a", 0, 0, 0], ["Ag", "2a", 0.2118, 0, 0.206], ["Zn", "2a", 0.4117, 0, 0.4127], ["In", "2a", 0.6032, 0, 0.6118], ["In", "2a", 0.8092, 0, 0.8003], ["S", "2a", 0.1066, 0, 0.8678], ["S", "2a", 0.3167, 0, 0.067], ["S", "2a", 0.5033, 0, 0.2746], ["S", "2a", 0.7061, 0, 0.4747], ["S", "2a", 0.903, 0, 0.6209]], "relaxed_in": "r²SCAN", "starting_structure": "a calculated one, made by putting other elements into a structure from the Materials Project or the Crystallography Open Database and relaxing it with the learned potential PET-OMat"}, "ground_state": {"method": "r²SCAN", "program": "our DFT code", "energy_above_hull_meV_per_atom": 21, "magnetic_order": "none"}, "notes_on_the_results": {"notes": ["The band edges are HSE06's, by our DFT code, 1.2 eV apart. Aligned by the mean electrostatic potential, HSE06's valence-band top lies 0.47 eV below r²SCAN's, and its conduction-band bottom 0.18 eV above r²SCAN's, whose gap is 0.60 eV with the supercell's settings. Unless it is said below, a deep level stays put while those edges move, so its depth changes by that edge's shift.", "The defect's levels aren't settled, since at a charge of −1 the whole cell rearranged. Started from the same rearrangement, the perfect supercell gains nothing that matters in PBEsol, so the rearrangement is the defect's own, and reaches too far for this cell.", "The study goes on without counting those runs of the defect, so none of the numbers below is settled. That leaves no calculated state at a charge of −1, though one there may be stable. It may lie far lower, so any formation energy below may be far too high, and any charge beyond those that were calculated is a guess. As the Fermi level rises through the gap, the defect's charge goes from +1 to 0. (+1/0) is shallow: no deeper state of its electron was found, and a hydrogen-like model with a calculated band mass of 0.16 free-electron masses binds it by roughly 0.023 eV.", "At a charge of +1, it has 4 S at 2.35 to 2.45 Å, where Ag had 4 S at 2.55 Å.", "Formation energy, not settled: 0.02 eV with the Fermi level in mid-gap (−0.60 eV at the valence-band top and 0.62 eV at the conduction-band bottom), under the conditions of growth that favour the defect most, with chemical potentials, counted from the elements at 0 K, of −1.28 eV for Zn and 0.00 eV for Ag, in equilibrium with elemental Ag, solid ZnS from the Materials Project, solid AgInS₂ from the Materials Project and solid AgIn₅S₈ from the Materials Project. Under the conditions that favour it least, it costs 0.48 eV more. Where the energy is below zero, the defect would form until it had moved the Fermi level. These energies put the crystal 21 meV per atom above its competing phases of other formulas, which is within the functional's error, so it is taken as level with them, which narrows the chemical potentials' range or fixes them.", "At a charge of −1 at least one starting structure didn't settle, or rearranged the whole cell, and is left out. At a charge of −1 the extra electrons spread widely from each of the search's usual starting structures that settled in PBEsol, whose conduction band lies too low. So four distorted starting structures were relaxed again at a k-point where that band lies 0.42 eV higher. The lowest structure that kept those electrons localised is the best at that charge back at the usual k-point, but its distortion reaches too far for this cell. A DX centre isn't ruled out.", "These further numbers aren't settled. A state at a charge of −1 isn't counted, since the whole cell rearranged. If it is counted, then by r²SCAN's own states, at +1 and −1, the uncounted state at a charge of −1 misses being stable by 0.73 eV."]}, "run_times": {"this_property": ["Our DFT code, r²SCAN single point (10 atoms, 40 k-points): 11 s on 4 vCPUs (Intel Xeon Platinum 8259CL).", "Our DFT code, HSE06 single point (10 atoms, 100 k-points): 4.2 min on 16 vCPUs (AMD EPYC).", "Our DFT code, r²SCAN single point with band energies (10 atoms, 100 k-points, bands at 4 k-points): 17 s on 4 vCPUs (AMD EPYC).", "Our DFT code, r²SCAN DFPT Γ-point phonons, permittivity and Born charges with their ground state (10 atoms, 160 k-points, further k-points of its own for the field's response): 12 min on 4 vCPUs (Intel Xeon Platinum 8124M).", "pydefect, finite-size charge corrections, 17 runs: 2 to 4 s each on 4 vCPUs, summing to 48 s.", "Its runs, timed or not, include those on the perfect crystal, and any on an element, but not those behind its hull of competing phases."]}}